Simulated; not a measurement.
{"formula": "MgSiO3", "space_group": "R-3", "property": "relaxed structure and ground state", "method": {"name": "rVV10", "program": "VASP 6.6.1", "in_general": "The crystal is relaxed with density functional theory in VASP, a plane-wave PAW code, using rVV10, a nonlocal van der Waals functional, with spin. DFT starts from a learned potential's guess (PET-MAD or PET-OMat) where that lies near the starting structure, and from the starting structure too where the guess goes far. A few collinear magnetic orders are tried wherever a moment survives, and the relaxation keeps the starting symmetry unless such an order lowers it. All this is at 0 K, for perfectly ordered crystals, without zero-point energy, spin–orbit coupling or a Hubbard U. VASP gives the energies, forces and stresses, and our own optimiser moves the atoms and the cell, with the stress corrected for the finite cutoff."}, "structure": {"cell": {"a": 4.799, "c": 13.7}, "sites": [["Mg", "6c", 0, 0, 0.1395], ["Si", "6c", 0, 0, 0.3432], ["O", "18f", 0.0115, 0.3805, 0.926]], "relaxed_in": "rVV10", "starting_structure": "a calculated one from the Materials Project", "before_relaxation": {"space_group": "R-3", "cell": {"a": 4.787, "c": 13.729}, "sites": [["Mg", "6c", 0, 0, 0.1396], ["Si", "6c", 0, 0, 0.3421], ["O", "18f", 0.0114, 0.3815, 0.9265]]}}, "values": {"volume_Å3_per_atom": 9.11, "density_g_per_cm3": 3.66, "formation_energy_eV_per_atom": -2.837, "band_gap_eV": 5.61, "least_direct_gap_eV": 5.72, "magnetic_order": "none"}, "notes_on_the_results": {"notes": ["Relaxed MgSiO₃: space group R-3, 10 atoms in the primitive cell, 9.11 Å³ per atom, 3.66 g/cm³", "Neighbours: Mg has 6 O (3 at 2.01 and 3 at 2.20 Å) [MgO₆ octahedron, angles 70 to 102°]. Si has 6 O (3 at 1.79 and 3 at 1.86 Å) [SiO₆ octahedron, angles 81 to 98°]. O has 2 Si at 1.79 and 1.86 Å and 2 Mg at 2.01 and 2.20 Å. The shortest Si–Si distance is 2.78 Å, Mg–Si 2.79 Å and Mg–Mg 2.87 Å.", "Formation energy: −2.837 eV per atom, from hcp Mg (space group P6_3/mmc), Si (space group Fd-3m) and O₂ molecules.", "Magnetism: no moments survive from a start with parallel spins.", "Band gap (rVV10): 5.61 eV, indirect, from a point near k = (0.12, 0.16, 0.06) to Γ. The least direct gap is 5.72 eV, at Γ. Here k is in the reciprocal axes of the conventional cell."]}, "run_times": {"this_calculation": ["VASP, rVV10 single point, 2 runs (10 atoms): 29 s (4×4×4 k-mesh, spin-polarised, light settings) and 41 s (245 k-points) on 16 vCPUs (AMD EPYC).", "The learned potential PET-OMat, finite-difference Hessian to precondition DFT's relaxation (10 atoms): 11 s on 4 vCPUs (Intel Xeon).", "VASP, rVV10 relaxation (10 atoms, 4×4×4 k-mesh, 3 steps): 39 s on 16 vCPUs (AMD EPYC).", "VASP, rVV10 single point with band energies (10 atoms, 100 k-points, bands at 180 k-points): 89 s on 16 vCPUs (AMD EPYC).", "Together these used 54 vCPU-minutes."]}}